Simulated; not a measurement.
{"formula": "TbCuW2O8", "space_group": "P-1", "property": "band gap", "method": {"name": "HSE06, without phonons or spin–orbit coupling, but for the values that name the coupling", "program": "our DFT code", "known_error": "In our tests on 25 oxides of early transition metals to which it gave 2 to 4 eV, HSE06 missed the measured gap, mostly an edge of absorption, by 0.4 eV on average, and was usually too wide."}, "notes": ["HSE06's band edges were sought on its k-mesh, at points where the ground state's bands lie at or near their edges, and where its own levels pointed to a narrower gap. So a place that symmetry doesn't fix is usually taken from those bands, and is only rough.", "Real 4f levels can lie within the gap, and absorb light below it.", "Coordinates of k are in the reciprocal axes of the conventional cell.", "The remaining notes are on the crystal's structure and ground state.", "Tb is calculated as trivalent, with its 4f electrons held in the core, so their moment and levels are left out. Its PAW file is pslibrary's, regenerated with an added f projector that was set by agreement with VASP.", "The ground state's values with spin–orbit coupling are our DFT code's without it, plus the changes that VASP finds in r²SCAN, since our DFT code can't add it with our PAW files that hold 4f electrons in the core."], "values": {"band_gap_eV": 2.76, "gap_type": "indirect", "valence_top_at": "zone-boundary point k = (0, 0.5, −0.5)", "conduction_bottom_at": "zone-boundary point k = (0, 0, 0.5)", "least_direct_gap_eV": 2.81, "least_direct_gap_at": "near k = (0, 0.17, −0.57)", "band_gap_with_spin_orbit_eV": 2.7, "least_direct_gap_with_spin_orbit_eV": 2.75}, "structure": {"cell": {"a": 6.981, "b": 7.255, "c": 7.339, "alpha": 114.51, "beta": 115.66, "gamma": 90.69}, "sites": [["Tb", "2i", 0.1757, 0.2849, 0.4507], ["Cu", "2i", 0.2732, 0.6851, 0.0642], ["W", "2i", 0.2526, 0.2962, 0.0196], ["W", "2i", 0.3513, 0.8914, 0.7034], ["O", "2i", 0.0311, 0.3073, 0.0862], ["O", "2i", 0.1345, 0.9833, 0.8007], ["O", "2i", 0.1712, 0.334, 0.7738], ["O", "2i", 0.1799, 0.6325, 0.5562], ["O", "2i", 0.2853, 0.9825, 0.5013], ["O", "2i", 0.3838, 0.1832, 0.2641], ["O", "2i", 0.4515, 0.5446, 0.2442], ["O", "2i", 0.4844, 0.8288, 0.0172]], "relaxed_in": "r²SCAN", "starting_structure": "a measured one from the Crystallography Open Database"}, "ground_state": {"method": "r²SCAN", "program": "our DFT code", "energy_above_hull_meV_per_atom": 22, "band_gap_eV": 1.55, "band_gap_with_spin_orbit_eV": 1.49, "magnetic_order_without_4f_moments": "none"}, "notes_on_the_results": {"notes": ["The gap with spin–orbit coupling is HSE06's, less the 0.06 eV that the coupling takes from the gap in VASP's r²SCAN on this structure. That is only an estimate. The least direct gap with it is estimated in the same way. The coupling can't be added in our DFT code, since our PAW files with 4f electrons in the core are only scalar-relativistic.", "The remaining notes are on the crystal's structure and ground state.", "r²SCAN binds monovalent Cu in oxides too weakly against divalent Cu and the metal, by about 0.1 eV for each Cu atom in our test against measurement. So it makes Cu₂O unstable against CuO and Cu, though the real one is stable. Tb's filled 4f level can really lie above the anions' bands, and narrow the gap greatly. Tb₂O₃'s measured optical gap is 3.8 eV (quoted by Gillen et al., arXiv:1208.0503), while in our test HSE06 gave 5.1 with Tb's 4f shell frozen."]}, "run_times": {"this_property": ["Our DFT code, HSE06 single point with band energies (24 atoms, 36 k-points, bands at 8 k-points): 10 min on 16 vCPUs (AMD EPYC)."]}}